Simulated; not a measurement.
{"formula": "Nb2Co3Ge", "space_group": "P6_3/mmc", "property": "relaxed structure and formation energy", "method": {"name": "r²SCAN", "program": "dft", "known_error": "On magnetic metals in our tests, it missed measured formation enthalpies by 0.08 eV per atom and volumes by 2% on average. Its competing phases and elements may have used any of our builds. Put on one zero, their energies agreed within 0.13 meV per atom in nine of ten, but about one magnetic run in fifty ended in another state."}, "notes": ["A learned potential took the relaxation's first steps, and DFT finished it. No distortion of lower symmetry was looked for, except any that an order of spins or orbitals brings, so the crystal may be unstable against one.", "The hull is built from a list of measured and predicted phases of these elements, in the same method. Most of those were relaxed by a learned potential and then loosely by DFT, which in a few left the potential's cell as it was.", "In our tests the cohesive energies of 22 transition metals missed by 0.4 eV per atom on average, and a compound carries its elements' errors in proportion.", "The states at the Fermi level are averaged over about 0.1 eV.", "The formation energy is relative to bcc Nb, ferromagnetic fcc Co (lower in r²SCAN than its usual form) and diamond Ge.", "Our list of phases has no other structure of this formula, so none was compared.", "r²SCAN puts the magnetic metals Cr, Fe and Co too low in energy beside many of their compounds, so one that has been made can seem unstable, most of all where that element is among its competing phases. In our tests, the formation energies of CoSb, Co₂P, Zr₂Co, HfCo₂, FeGe, FeSi and Cr₃Si lay about 0.1 to 0.2 eV per atom above measured ones, but those of Pt's alloys with Cr or Fe (CrPt₃, FePt, FePt₃ and Fe₃Pt) lay about as far below.", "r²SCAN can give a metal moments that are too large, or that the real one lacks, and can choose the wrong order."], "values": {"formation_energy_eV_per_atom": -0.245, "energy_above_hull_meV_per_atom": 53, "cohesive_energy_eV_per_atom": 5.4, "band_gap_eV": 0.0, "states_at_fermi_level_per_eV_per_atom": 0.63, "unenhanced_sommerfeld_coefficient_mJ_per_K2_per_mol_of_atoms": 1.48, "density_g_per_cm3": 8.82, "volume_Å3_per_atom": 13.66, "magnetic_order": "ferromagnetic", "kind_of_order_is_decided_in_this_method": true, "net_moment_μB_per_formula_unit": 6.39, "dimensions_of_bonding": 3, "is_polar": false, "nearest_neighbours_Å": {"Co–Co": 2.32, "Co–Ge": 2.49, "Nb–Co": 2.83}, "neighbours": {"Nb": "9 Co (6 at 2.83 and 3 at 2.91 Å), 3 Ge at 2.85 Å and 4 Nb (1 at 2.92 and 3 at 3.01 Å)", "Co": "4 Co (2 at 2.32 and 2 at 2.51 Å), 2 Ge at 2.49 Å and 6 Nb (4 at 2.83 and 2 at 2.91 Å) [icosahedron]", "Ge": "6 Co at 2.49 Å and 6 Nb at 2.85 Å [icosahedron]"}, "lowest_mixture_of_other_formulas": [{"formula": "NbCoGe", "space_group": "F-43m", "share_of_atoms": 0.5, "formation_energy_eV_per_atom": -0.512, "structure_is_by_analogy": true}, {"formula": "NbCo", "space_group": "Pm-3m", "share_of_atoms": 0.333, "formation_energy_eV_per_atom": -0.127, "structure_is_from": "the Materials Project"}, {"formula": "Co", "share_of_atoms": 0.167}], "energy_above_that_mixture_meV_per_atom": 53}, "structure": {"cell": {"a": 4.839, "c": 8.08}, "sites": [["Nb", "4f", "1/3", "2/3", 0.0694], ["Co", "6h", 0.8268, 0.6536, 0.25], ["Ge", "2a", 0, 0, 0]], "relaxed_in": "r²SCAN", "before_relaxation": {"source": "a calculated one from the Materials Project", "space_group": "P6_3/mmc", "cell": {"a": 4.865, "c": 7.62}, "sites": [["Nb", "4f", "1/3", "2/3", 0.0614], ["Co", "6h", 0.8283, 0.6566, 0.25], ["Ge", "2a", 0, 0, 0]]}}, "run_times": {"relaxation_and_ground_state": ["The learned potential PET-OMat, first guess at the structure, which DFT may not use (12 atoms): 9 s on 4 vCPUs (AMD EPYC).", "r²SCAN single point, 6 runs (12 atoms): from 10 s (320 k-points, light settings) to 24 s (320 k-points, spin-polarised, light settings) on 4 vCPUs (AMD EPYC), summing to 1.7 min.", "r²SCAN single point, 9 runs (spin-polarised): from 12 s (12 atoms, 320 k-points, light settings) to 31 s (24 atoms, 300 k-points) on 16 vCPUs (AMD EPYC), summing to 2.8 min.", "r²SCAN relaxation, 6 runs: from 6 s (12 atoms, 320 k-points, 2 steps) to 70 s (24 atoms, 128 k-points, spin-polarised, 8 steps) on 16 vCPUs (AMD EPYC), summing to 3.0 min.", "r²SCAN single point with band energies (12 atoms, 600 k-points, bands at 128 k-points, spin-polarised): 21 s on 16 vCPUs (AMD EPYC).", "Together these used 1.8 vCPU-hours."]}}